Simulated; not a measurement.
{"property": "capture of carriers at a defect's level", "host": "silicon", "formula": "Si", "space_group": "Fd-3m", "defect": "Au on a site of Si next to N on a site of Si", "symbol": "Au_Si–N_Si", "level": "(0/-1)", "series": ["Capture at the levels of Au_Si–N_Si in silicon", "Capture at the (0/-1) level of Au_Si in silicon, alone and with a neighbouring defect", "Capture at the (0/-1) level of N_Si in silicon, alone and with a neighbouring defect"], "method": "Every value is calculated by DFT, and not measured, in our plane-wave PAW DFT code. Each is under its method's name: the screened hybrid HSE06; DD-r²SCAN, which is r²SCAN with a share of 1/ε∞ = 0.089 of unscreened exact exchange; the middle-range hybrid HISS; or plain r²SCAN, whose gap is too narrow. The cell has 216 sites, on r²SCAN's lattice, with a shifted 2×2×2 k-mesh and smooth cutoffs centred on 480 eV (HSE06 and HISS) and 510 eV (DD-r²SCAN and r²SCAN). Each charge's start came from a search of many sites, shapes and spins in r²SCAN and HSE06, on an earlier build. HSE06 relaxed those starts. To find two states that a downhill path joins, one charge's structure is then given the other charge and relaxed. Each method relaxed both states at those spins, and followed each along the line through the minima, with closed shells kept unpolarised. Lower electronic states were searched for at both minima's structures, and not at the other points. The points take a looser SCF tolerance than the default, which moved a test's energy by under 0.2 meV. Where the carrier leaves its orbital on the defect, the difference of the two curves is extended as a straight line. Levels have Kumagai and Oba's correction (Phys. Rev. B 89, 195205), and count from that method's own band edges. Cross-sections follow Alkauskas, Yan and Van de Walle (Phys. Rev. B 90, 075202), on each method's anharmonic curves. All take HSE06's electron–phonon coupling with the bands within 26 meV of the edge, uncorrected for the cell's charge, and a point charge's Sommerfeld factor at HSE06's harmonic mean mass. That analysis is by our own code. There is no spin–orbit coupling, dispersion term, vibrational entropy or narrowing of the gap by vibrations.", "lab_check": {"result": "This kind missed most of the marks that were set before it was compared with measurements. Only its levels passed. The figures are HSE06's, mostly for Si, Ge and GaN, and no gate oxide or silicon nitride was checked.", "levels": "Passed in HSE06 and DD-r²SCAN, and missed in the other two. 55 of 57 were found, and missed by 0.13 eV on average (10% of the gap), and by up to 0.67. DD-r²SCAN's missed by 0.13, HISS's by 0.18 and r²SCAN's by 0.28. Differences within a host missed by 0.14 eV, which is 90% of their mean size, though those over 0.2 eV had the right sign in 93% of pairs. The only three in oxides (Ga₂O₃ and ZnO) were all about 0.4 eV too shallow (34 to 71% of their depth). HSE06's gaps of GaN and AlN are 8% too narrow, and the other hybrids' 5 to 16% too wide. Oxides' gaps may be further off.", "relaxation_energies": "Missed. 20 were too large by 0.17 eV on average (53% of the measured mean), as an offset and not a factor, and the other hybrids' were larger still. In GaN about 0.07 eV of that comes from how the measured ones are defined. Changes within a host were good to 28%, and those over 0.1 eV had the right sign in 96% of pairs. Ten phonon energies were 37% too low, largely as they leave out the ions beyond the cell.", "light": "Missed. All 16 energies were too low, by 0.45 eV on average (17%; DD-r²SCAN's missed by 12% and HISS's by 11%) and by up to 1.3 in ZnO, though changes over 0.2 eV within a host all had the right sign. Ten widths in GaN were within 11% on average, but their order was unreliable.", "cross_sections": "Missed badly. 30 of 44 got a value. The 16 that release under three times their relaxation energy were off by a median factor of 10, and by up to 10⁵. The other 14 were off by a median factor of about 6,000, and by up to 10¹⁰ or more, nearly all too low, as were all 7 at attractive centres.", "barriers": "Missed. The cross-sections' own had a value for only 11, which missed by 0.02 eV on average, or as much as their size. Of the 16 classical barriers on the curves, 8 were under 0.1 eV, and the rest were 0.12 to 2.3 eV. So a high barrier or a small cross-section here doesn't show that the real capture is slow."}, "known_error": "A random sample, of 69 levels of 25 defects, was repeated in HSE06 in a cell about twice as large, at one k-point. In gaps over 2 eV the levels moved by 0.3% of the gap on average, the relaxation energies by 1.5% of their mean and the barriers by 5% of theirs. In narrower gaps those were 1.3%, 7% and 27%, the last mostly in a few cases. Cross-sections typically moved under twofold, but at worst by over 10⁵ (in Ge). By the later, fuller set of those repeats, about one in nine distances between the minima, and one in seven Huang–Rhys factors, moved by 10% or more. Searching 26 crossings in all coordinates changed their barriers by about 20% of their mean, and lowered 5 by over 0.1 eV. In a small cell, VASP's HSE06 repeated 172 sums of the two relaxation energies to 0.3% of their mean in the wider gaps, and to 0.5% in the narrower. In one more it ended in another electronic state, and was 55% higher. A barrier that rests on an extended curve is rough. Searching 61 defects again, with three times the random moves, found a lower state at 7 of their 183 stable charges (4%).", "definitions": "Q is the mass-weighted distance along the straight line from the higher charge's minimum (x = 0) to the lower's (x = 1). A charge's relaxation energy is its energy at the other's structure above its own minimum. Its phonon energy is from the cell's curvature along Q about that minimum, and its Huang–Rhys factor counts the phonons in its relaxation. A barrier on the curves is the least classical energy at which the two states meet, with the carrier at its band's edge. Tunnelling or a crossing off the line can make a real activation energy far lower, and a repulsive centre's field adds to it. Marcus's is (released − λ)²/4λ, for the mean relaxation energy λ, where the two are within twofold. A capture is inverted if it releases more than the final charge's relaxation energy. Light's energies are vertical ones, between the level and that band's edge. They're given where they lie in the gap and both charges keep the carrier on the defect, and don't show that it glows. A width is at half height, for a Gaussian. It takes one vibration along the line for all those in the cell, and so is narrower than they would give wherever soft and stiff ones both take part. A cross-section is for direct capture by many phonons alone, into one final structure, and is the coefficient over √(3kT/m), with the density-of-states mass. It leaves out capture through excited or hydrogen-like states, other vibrations, Auger capture and light, so a real one can be far larger. The carrier is taken to be in its band, though many oxides trap holes by themselves. A host's atom between the sites, with an empty site beside it, has sometimes just swung aside by about 1 Å, with its bonds whole. A small v is a vacancy.", "notes_with_values_in_HSE06_unless_they_name_another_method": ["Some of these results are doubtful; see the notes after them."], "band_gap_eV": {"HSE06": 1.14, "DD-r²SCAN": 1.15, "HISS": 1.42, "r²SCAN": 0.77}, "level_above_valence_band_eV": {"HSE06": 0.74, "DD-r²SCAN": 0.73, "HISS": 0.92, "r²SCAN": 0.54}, "distance_between_the_minima_u½Å": {"HSE06": 2.45, "DD-r²SCAN": 2.34, "HISS": 2.45, "r²SCAN": 2.19}, "longest_move_of_an_atom_Å": {"HSE06": 0.13, "DD-r²SCAN": 0.12, "HISS": 0.13, "r²SCAN": 0.11}, "states": [{"charge": 0, "net_spin_μB": 2, "structure_in_HSE06": "One Au lies on a 4-fold site of Si, with 3 Si at 2.41 Å and 1 N at 2.95 Å. One N lies 0.53 Å from a 4-fold site of Si, with 3 Si at 1.85 Å. Those two atoms are 2.95 Å apart.", "relaxation_energy_eV": {"HSE06": 0.17, "DD-r²SCAN": 0.16, "HISS": 0.19, "r²SCAN": 0.14}, "phonon_energy_meV": {"HSE06": 15, "DD-r²SCAN": 16, "HISS": 16, "r²SCAN": 16}, "Huang_Rhys_factor": {"HSE06": 11.0, "DD-r²SCAN": 10.0, "HISS": 11.0, "r²SCAN": 8.8}}, {"charge": -1, "net_spin_μB": 1, "structure_in_HSE06": "One Au lies on a 4-fold site of Si, with 3 Si at 2.36 to 2.39 Å. One N lies 0.55 Å from a 4-fold site of Si, with 3 Si at 1.84 Å. Those two atoms are 3.07 Å apart.", "relaxation_is_a_rough_one_from_an_extended_curve_in": "r²SCAN", "relaxation_energy_eV": {"HSE06": 0.15, "DD-r²SCAN": 0.14, "HISS": 0.16, "r²SCAN": 0.13}, "phonon_energy_meV": {"HSE06": 14, "DD-r²SCAN": 15, "HISS": 15, "r²SCAN": 15}, "Huang_Rhys_factor": {"HSE06": 10.0, "DD-r²SCAN": 9.7, "HISS": 11.0, "r²SCAN": 8.6}}], "electron_capture": {"reaction": "Au_Si–N_Si(0) + e⁻ → Au_Si–N_Si(-1)", "centre": "neutral", "energy_released_eV": {"HSE06": 0.4, "DD-r²SCAN": 0.42, "HISS": 0.5, "r²SCAN": 0.23}, "barrier_rests_on_an_extended_curve_in": "HSE06, DD-r²SCAN, HISS and r²SCAN", "barrier_on_the_curves_eV": {"HSE06": 0.13, "DD-r²SCAN": 0.15, "HISS": 0.2, "r²SCAN": 0.02}, "Marcus's_barrier_eV": {"HSE06": 0.1, "DD-r²SCAN": 0.11, "HISS": 0.15, "r²SCAN": 0.02}, "emitted_light_eV": {"HSE06": 0.26, "DD-r²SCAN": 0.27, "HISS": 0.34}, "its_width_at_0_K_eV": {"HSE06": 0.1, "DD-r²SCAN": 0.1, "HISS": 0.11}, "absorbed_light_that_frees_the_carrier_eV": {"HSE06": 0.57, "DD-r²SCAN": 0.58, "HISS": 0.69, "r²SCAN": 0.37}, "direct_multiphonon_cross_section_at_300_K_cm²": {"HSE06": 1.7e-18, "DD-r²SCAN": 9.4e-19, "HISS": 1.8e-19, "r²SCAN": 3.3e-17}, "its_range_among_the_hybrids_in_decades": 1.0, "in_HSE06": {"coupling_eV_per_u½Å": 0.0009, "coupling_taken_at": "Au_Si–N_Si(-1)", "Sommerfeld_factor_at_300_K": 1.0, "coefficient_at_300_K_cm³_per_s": 3.6e-11, "cross_section_cm²": {"150 K": 1.7e-19, "450 K": 4.6e-18}, "its_activation_energy_near_300_K_eV": 0.07}}, "hole_capture": {"reaction": "Au_Si–N_Si(-1) + h⁺ → Au_Si–N_Si(0)", "centre": "attractive", "energy_released_eV": {"HSE06": 0.74, "DD-r²SCAN": 0.73, "HISS": 0.92, "r²SCAN": 0.54}, "barrier_rests_on_an_extended_curve_in": "HSE06, DD-r²SCAN, HISS and r²SCAN", "barrier_on_the_curves_eV": {"HSE06": 0.52, "DD-r²SCAN": 0.56, "HISS": 0.73, "r²SCAN": 0.27}, "Marcus's_barrier_eV": {"HSE06": 0.53, "DD-r²SCAN": 0.55, "HISS": 0.79, "r²SCAN": 0.31}, "emitted_light_eV": {"HSE06": 0.57, "DD-r²SCAN": 0.57, "HISS": 0.73, "r²SCAN": 0.4}, "its_width_at_0_K_eV": {"HSE06": 0.12, "DD-r²SCAN": 0.12, "HISS": 0.13, "r²SCAN": 0.11}, "absorbed_light_that_frees_the_carrier_eV": {"HSE06": 0.88, "DD-r²SCAN": 0.88, "HISS": 1.08}, "doubts_on_the_cross_section": "In HSE06 the capture releases over three times its relaxation energy, where one vibration gives far too little, and other routes usually take over. The coupling is that of one of several orbitals of nearly the same energy, so the carrier's own may differ. An attractive centre often captures much faster through its hydrogen-like states.", "direct_multiphonon_cross_section_at_300_K_cm²": {"HSE06": 1.1e-20, "DD-r²SCAN": 3.8e-21, "HISS": 2e-23, "r²SCAN": 1.4e-17}, "its_range_among_the_hybrids_in_decades": 2.7, "in_HSE06": {"coupling_eV_per_u½Å": 0.0086, "coupling_taken_at": "Au_Si–N_Si(0)", "Sommerfeld_factor_at_300_K": 6.9, "coefficient_at_300_K_cm³_per_s": 1.8e-13, "cross_section_cm²": {"150 K": 2.9e-24, "450 K": 7.4e-19}, "its_activation_energy_near_300_K_eV": 0.29}}, "agreement_between_methods": {"the_level_lies": {"in the gap's upper half": "HSE06, DD-r²SCAN, HISS and r²SCAN"}, "the_lower_barrier_on_the_curves_is": {"the electron's": "HSE06, DD-r²SCAN, HISS and r²SCAN"}, "the_electron's_capture_is": {"inverted": "HSE06, DD-r²SCAN, HISS and r²SCAN"}, "the_hole's_capture_is": {"inverted": "HSE06, DD-r²SCAN, HISS and r²SCAN"}, "range_of_λ_among_the_hybrids_as_percent_of_its_mean": 14}, "atoms_in_HSE06": {"orbital_that_takes_the_carrier": "By Löwdin's projections at x = 0.5 and one k-point, which can make like atoms differ, it has 25% on Si6 (mostly p), 25% on Si4 (mostly p) and 11% on Au1 (mostly d), and 12% on the half of the atoms that is furthest from the defect.", "bonds_and_near_distances_that_change_most_Å_from_0_to_-1": ["Si6–Au1 2.410 → 2.357", "Si4–Au1 2.410 → 2.358", "Si8–Si6 2.338 → 2.299", "Si7–Si4 2.338 → 2.299", "Si8–Si10 2.363 → 2.333", "Si7–Si9 2.363 → 2.334"], "columns": "atom | place at x = 0, in Å from the defect's middle | move to x = 1, in Å | moments at x = 0 and 1, in μB", "nearest_atoms": ["Au1 | 0.85 -0.85 0.85 | 0.01 -0.01 0.13 | 0.43 0.22", "N1 | -0.85 0.85 -0.85 | -0.01 0.01 -0.02 | 0.01 0.00", "Si1 | 0.48 1.75 -1.75 | 0.01 -0.01 0.01 | 0.01 0.00", "Si2 | -1.75 1.75 0.48 | 0.01 -0.01 0.00 | 0.01 0.01", "Si3 | -1.75 -0.48 -1.75 | 0.01 -0.01 0.01 | 0.01 0.00", "Si4 | 2.23 0.56 2.23 | 0.06 0.05 -0.09 | 0.22 0.06", "Si5 | 2.23 -2.23 -0.56 | -0.04 0.05 0.05 | 0.22 0.20", "Si6 | -0.56 -2.23 2.23 | -0.05 -0.06 -0.08 | 0.22 0.06", "Si7 | 3.52 1.90 0.81 | 0.06 0.07 0.00 | 0.05 0.00", "Si8 | -1.90 -3.52 0.81 | -0.07 -0.06 0.00 | 0.05 0.00", "Si9 | 4.89 3.27 2.17 | 0.04 0.04 0.00 | 0.03 0.00", "Si10 | -3.27 -4.89 2.17 | -0.04 -0.04 0.00 | 0.03 0.00"]}, "curves_in_HSE06": {"columns": "x | Q in u½Å | the cell's energy in eV above its own minimum, of Au_Si–N_Si(0) | of Au_Si–N_Si(-1). Brackets mark a point that the curve leaves out, as one charge's electrons are changing their state there or before it, and a dash one that wasn't obtained.", "points": ["-4.07 | -9.96 | 2.562 | –", "-2.91 | -7.12 | 1.379 | –", "-1.88 | -4.59 | 0.593 | –", "-0.91 | -2.23 | 0.141 | (0.284)", "0.00 | 0.00 | 0.000 | 0.148", "0.25 | 0.61 | 0.011 | 0.084", "0.50 | 1.22 | 0.042 | 0.037", "0.75 | 1.83 | 0.094 | 0.009", "1.00 | 2.45 | 0.166 | 0.000", "1.98 | 4.84 | 0.620 | 0.142", "3.00 | 7.34 | (1.299) | 0.606", "4.02 | 9.83 | – | 1.408", "5.07 | 12.40 | – | 2.605"]}, "host_crystal": {"primitive_cell_Å": ["0.0000 2.7221 -2.7221", "-2.7221 -2.7221 0.0000", "0.0000 2.7221 2.7221"], "supercell_matrix": [[-3, -6, -3], [-3, 0, 3], [-3, 0, -3]], "nearest_image_Å": 16.3, "means_over_directions_in_HSE06": {"optical_permittivity": 11.22, "static_permittivity": 11.2}, "masses_of_one_band_and_valley_in_HSE06": {"electron": {"density_of_states": 0.32, "harmonic_mean": 0.26}, "hole": {"density_of_states": 0.57, "harmonic_mean": 0.22}}}, "notes_on_the_results": {"notes_with_values_in_HSE06_unless_they_name_another_method": ["Au_Si–N_Si(0) has parallel spins that are shared among several atoms, which a hybrid's single determinant may favour too much.", "In the search for starts Au_Si–N_Si(0) had another spin within 0.1 eV, so its spin is undecided."]}, "run_times": ["HSE06 relaxation and search for lower electronic states in our DFT code, 3 runs (216 atoms): 59 to 138 s each on one H100.", "HSE06 in our DFT code: both charges' relaxations, the points of both curves, and the searches for lower electronic states (216 atoms): 691 s on one H100.", "HSE06 relaxation of the perfect supercell, and band edges in the primitive cell, in our DFT code (216 atoms): 28 s on one H200.", "HSE06 electron–phonon couplings with the band edges in our DFT code (216 atoms): 771 s on one H100.", "DD-r²SCAN in our DFT code: both charges' relaxations, the points of both curves, and the searches for lower electronic states (216 atoms): 922 s on one H100.", "DD-r²SCAN relaxation of the perfect supercell, and band edges in the primitive cell, in our DFT code (216 atoms): 21 s on one H200.", "HISS in our DFT code: both charges' relaxations, the points of both curves, and the searches for lower electronic states (216 atoms): 656 s on one H100.", "HISS relaxation of the perfect supercell, and band edges in the primitive cell, in our DFT code (216 atoms): 29 s on one H200.", "r²SCAN in our DFT code: both charges' relaxations, the points of both curves, and the searches for lower electronic states (216 atoms): 5,286 s on 32 vCPUs (Intel Xeon).", "r²SCAN relaxation of the perfect supercell, and band edges in the primitive cell, in our DFT code (216 atoms): 48 s on 32 vCPUs (AMD EPYC)."]}